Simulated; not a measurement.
{"formula": "WMo3", "space_group": "Cmmm", "property": "orbital make-up of the electronic states", "method": {"name": "r²SCAN, with Löwdin's projections of the states", "program": "our DFT code", "known_error": "In our tests on 61 crystals, our DFT code and VASP agreed within 0.05 eV on a centre and 1 point on a share nine times in ten, but another choice of orbitals often changes a share by 10 to 60% of itself, and typically moves a centre by 0.1 eV, or by 0.3 for an early metal's d and 0.7 for a metal's p."}, "notes": ["Our DFT code projects the states on free atoms' orbitals, made orthogonal by Löwdin's method, and our own script averages over energy, so counts and shares are approximate.", "A shell's centre is the mean energy of the middle 80% of its filled states, over all its element's atoms, and its marks are the means around their 10% and 90% points. Its count includes its share of the bonds, so a formally empty shell has one too.", "Energies are from the Fermi level, and states are counted down to −17 eV. A shell may have gaps between its marks, so its centre is a mean and needn't be a level. Weight in a distant band can pull a mark far out, and the centre too.", "Densities of states are of both spins, and are converged to about 5%, except beside narrow peaks and in dips. Those at the Fermi level are averaged over about 0.1 eV, so beside a steep edge they take in its tail.", "The rest of the states lies in shells that aren't named, such as most elements' outer s, or in no orbital, as between the atoms. Most metals' empty p shells aren't projected on, so their neighbours' counts and shares take in part of that weight.", "These states are calculated without spin–orbit coupling, which would split W 5d."], "values": {"filled_shells": {"W 5d": {"electrons_per_atom": 4.9, "centre_eV": -3.17, "lower_mark_eV": -5.2, "upper_mark_eV": -1.2}, "Mo 4d": {"electrons_per_atom": 5.1, "centre_eV": -3.01, "lower_mark_eV": -4.9, "upper_mark_eV": -1.2}}, "states_at_the_fermi_level_per_eV_per_atom": 0.51, "mean_states_per_eV_per_atom_in_ranges_from_the_fermi_level": {"−1.5 to 0 eV": 0.53, "−0.3 to 0 eV": 0.48, "0 to 0.3 eV": 0.6, "0 to 1.5 eV": 0.89}, "shares_at_the_fermi_level_percent": {"Mo 4d": 69, "W 5d": 18, "the rest": 13}, "states_at_the_fermi_level_per_eV_per_atom_of_its_element": {"W 5d": 0.37, "Mo 4d": 0.47}}, "structure": {"cell": {"a": 3.155, "b": 4.465, "c": 8.925}, "sites": [["W", "2a", 0, 0, 0], ["Mo", "2d", 0, 0, 0.5], ["Mo", "4l", 0, 0.5, 0.2504]], "relaxed_in": "r²SCAN", "starting_structure": "a calculated one from the Alexandria database"}, "ground_state": {"method": "r²SCAN", "program": "our DFT code", "energy_above_hull_meV_per_atom": 6, "magnetic_order": "none"}, "notes_on_the_results": {"notes": ["Within 1.5 eV of the Fermi level the density of states, per eV and atom and averaged over about 0.1 eV, is highest (1.21) at +1.40 eV. Within 1.5 eV of the Fermi level it is lowest (0.40) at −0.60 eV."]}, "run_times": {"this_property": ["Our DFT code, r²SCAN single point with density of states (4 atoms, 784 k-points, 5,000-point k-mesh for the density of states): 40 s on 4 vCPUs (AMD EPYC)."]}}